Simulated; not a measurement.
{"formula": "Y6AgIn", "space_group": "I4/mmm", "property": "magnetic ground state among collinear orders", "method": {"name": "r²SCAN", "program": "dft", "known_error": "On metals with no moment on V to Ni or in an f shell in our tests, it told rightly whether a magnet has a net moment or is an antiferromagnet in 4 of 7, gave moments to 7 of 18 that have no magnetic order, and made weak magnets' moments several times too large. Its competing phases and elements may have used any of our builds. Put on one zero, their energies agreed within 0.13 meV per atom in nine of ten, but about one magnetic run in fifty ended in another state."}, "notes": ["The moments are spins alone, and a site's is that within a sphere whose radius is about 0.4 of its atom's shortest bond.", "A label such as Y2 counts that element's sites, in the structure's order."], "caution": "Some of these results are doubtful; see the notes after them.", "values": {"magnetic_order": "antiferromagnetic", "kind_of_order_is_decided_in_this_method": true, "net_moment_μB_per_formula_unit": 0.0, "site_moments_μB": {"Y2": [0.39, -0.39]}, "list_of_orders": [{"order": "the ground state's order (spins opposed in none of the Y2–Y2 pairs at 3.61 Å and all at 4.67 Å)", "energy_meV_per_magnetic_atom": -67}, {"order": "spins opposed in all of the Y2–Y2 pairs at 3.61 Å and all at 4.67 Å", "energy_meV_per_magnetic_atom": -35}, {"order": "parallel spins (0.4 to 0.7 μB on Y)", "energy_meV_per_magnetic_atom": 0}, {"order": "spins opposed in all of the Y2–Y2 pairs at 3.61 Å and none at 4.67 Å (0.3 to 0.6 μB on Y)", "energy_meV_per_magnetic_atom": 18.8}]}, "structure": {"cell": {"a": 5.324, "c": 16.573}, "sites": [["Y", "4e", 0, 0, 0.2518], ["Y", "8g", 0, 0.5, 0.109], ["Ag", "2a", 0, 0, 0], ["In", "2b", 0, 0, 0.5]], "relaxed_in": "r²SCAN", "starting_structure": "a calculated one from the Alexandria database"}, "ground_state": {"method": "r²SCAN", "program": "dft", "energy_above_hull_meV_per_atom": 41}, "notes_on_the_results": {"notes": ["By their coarse meshes of k-points, the list's energies can be several meV off.", "Spins are parallel out to 3.76 Å, and opposed in all of the Y2–Y2 pairs at 4.67 Å and in none at 5.22 Å. The spins form (001) layers 3.6 to 4.7 Å apart, two up and two down. DFT often gives a metal weak moments that the real one lacks, so this one's may not be real.", "This is the lowest state found from 40 collinear starts. The list's distances and energies, per magnetic atom, are from rougher runs with fewer k-points, on one structure close to the final one. With the two compared states relaxed and with the full k-points, this state lies 47 meV per magnetic atom below parallel spins. The atoms that count as magnetic here are 2/3 of the Y."]}}